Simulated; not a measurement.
{"material": "amorphous Hf₀.₉Y₀.₁O₁.₁₉N₀.₅₁ on 4H-SiC", "family": "amorphous insulators on GaN and silicon carbide", "design": {"channel": "4H-SiC", "host": "Hf", "guest": "Y", "share": 0.1, "nitrogen": 0.3}, "what": "one periodic stack of partly crystallised Hf₀.₉Y₀.₁O₁.₁₉N₀.₅₁ and 4H-SiC(0001), with two interfaces", "formula": "Hf33Y4C120H24N22O51Si120", "method": "Quenched from the melt with the learned potential PET-MAD, and partly relaxed in r²SCAN with the channel's inner planes held. The barriers use this stack's line-up, HSE06 edges for the channel, and dielectric-dependent PBE0 edges for the vibrating glass. The channel is two mirrored halves, whose backs are capped with hydrogen and face each other across a gap.", "check_against_measurements": {"summary": "Barriers for holes were compared with 18 photoemission values from three groups, mostly of simple oxides on GaN. A change of insulator within one group's values was 0.63 eV off, against 1.03 eV for predicting no change, but among the metal oxides alone it was hardly better than predicting no change. Barriers for electrons failed the same check (1.6 eV off, no better than no change), and oxynitrides, the interface's own dipole and the other properties are unchecked.", "properties": {"barrier for holes": {"bar": "missed, with an error in a change of 0.63 eV, where 0.5 was allowed and predicting no change gives 1.03", "least_change_taken_as_resolved": "0.65 eV"}}, "failed": {"barrier for electrons": "an error in a change of 1.63 eV, against a bar of 0.50 and 1.60 for predicting no change"}}, "known_limit": "Against 12 measured cases on GaN and SiC, ten of this method's conduction edges were within about 0.8 eV, as often high as low. MgO's was about 3 eV too low, and that of an oxide of Al and Ti 1.5 eV too high. So a change in the barrier for electrons between insulators was no better than predicting none.", "caveats": ["By our own rule, a cell is partly crystallised if its cations' strongest Bragg peak is over half a perfect crystal's. Glassy ones have 0.15 to 0.4 of it, and some lie between.", "The hybrid's gaps of these glasses can miss those of real films by about 2 eV either way. Silica's is 9.9 eV against a measured 8.9 (Afanas'ev and Stesmans, 2000), and MgO's barriers on GaN are 2.3 eV for holes and 0.1 for electrons, against a measured 1.2 and 2.8 (Supardan and colleagues, 2019)."], "against_photoemission": "This very pair wasn't compared. In the check's HfO₂ on 4H-SiC, the insulator's conduction edge over the channel's valence edge is 0.23 eV above one group's measured value, and the barrier for holes is 0.57 eV above one group's measured value. Nitrogen moves the valence edge, and this design may miss by another amount.", "quench_ps": 13.8, "partly_crystallised": true, "strongest_bragg_peak_of_the_cations": 0.501, "barriers_ev": {"electrons": -0.164, "holes": 1.349}, "r2scan_gap_at_one_k_point_ev": 2.339, "largest_force_left_ev_angstrom": 0.053, "structure_from_learned_potential": {"lattice_angstrom": [[9.228, 5.328, 0.0], [-9.228, 5.328, 0.0], [0.0, 0.0, 44.049]], "sites_fractional": [["Si", 0.003, 0.5033, 0.622], ["Si", 0.1666, 0.8397, 0.6237], ["Si", 0.0006, 0.0042, 0.622], ["Si", 0.1669, 0.3364, 0.6217], ["Si", 0.3403, 0.669, 0.6223], ["Si", 0.3324, 0.1703, 0.6219], ["Si", 0.5003, 0.5028, 0.6219], ["Si", 0.6682, 0.8389, 0.6229], ["Si", 0.5019, 0.0045, 0.6235], ["Si", 0.6625, 0.3351, 0.6233], ["Si", 0.8312, 0.6691, 0.6219], ["Si", 0.8346, 0.1746, 0.6243], ["C", 0.1716, 0.6722, 0.6094], ["C", 0.3345, 0.0033, 0.6089], ["C", 0.1657, 0.1687, 0.6077], ["C", 0.3344, 0.5016, 0.6078], ["C", 0.5022, 0.8374, 0.6083], ["C", 0.499, 0.3369, 0.6075], ["C", 0.6653, 0.6705, 0.6082], ["C", 0.8339, 0.0051, 0.6091], ["C", 0.6674, 0.1706, 0.6087], ["C", 0.8335, 0.5022, 0.6088], ["C", 0.9995, 0.8366, 0.6081], ["C", 0.0005, 0.3363, 0.6078], ["Si", 0.1677, 0.6678, 0.5656], ["Si", 0.3336, 0.0004, 0.5656], ["Si", 0.1662, 0.1667, 0.5649], ["Si", 0.3334, 0.5001, 0.5649], ["Si", 0.5004, 0.8342, 0.5652], ["Si", 0.4999, 0.3339, 0.5649], ["Si", 0.6663, 0.6674, 0.5651], ["Si", 0.8331, 0.0009, 0.5655], ["Si", 0.6669, 0.1674, 0.5656], ["Si", 0.8332, 0.5, 0.5655], ["Si", 0.0001, 0.834, 0.5652], ["Si", 0.9995, 0.3334, 0.5651], ["C", 0.1667, 0.5, 0.5508], ["C", 0.3333, 0.8333, 0.5508], ["C", 0.1667, 1.0, 0.5508], ["C", 0.3333, 0.3333, 0.5508], ["C", 0.5, 0.6667, 0.5508], ["C", 0.5, 0.1667, 0.5508], ["C", 0.6667, 0.5, 0.5508], ["C", 0.8333, 0.8333, 0.5508], ["C", 0.6667, 1.0, 0.5508], ["C", 0.8333, 0.3333, 0.5508], ["C", 0.0, 0.6667, 0.5508], ["C", 0.0, 0.1667, 0.5508], ["Si", 0.1667, 0.5, 0.5078], ["Si", 0.3333, 0.8333, 0.5078], ["Si", 0.1667, 1.0, 0.5078], ["Si", 0.3333, 0.3333, 0.5078], ["Si", 0.5, 0.6667, 0.5078], ["Si", 0.5, 0.1667, 0.5078], ["Si", 0.6667, 0.5, 0.5078], ["Si", 0.8333, 0.8333, 0.5078], ["Si", 0.6667, 1.0, 0.5078], ["Si", 0.8333, 0.3333, 0.5078], ["Si", 0.0, 0.6667, 0.5078], ["Si", 0.0, 0.1667, 0.5078], ["C", 0.1667, 0.6667, 0.4935], ["C", 0.3333, 0.0, 0.4935], ["C", 0.1667, 0.1667, 0.4935], ["C", 0.3333, 0.5, 0.4935], ["C", 0.5, 0.8333, 0.4935], ["C", 0.5, 0.3333, 0.4935], ["C", 0.6667, 0.6667, 0.4935], ["C", 0.8333, 0.0, 0.4935], ["C", 0.6667, 0.1667, 0.4935], ["C", 0.8333, 0.5, 0.4935], ["C", 0.0, 0.8333, 0.4935], ["C", 0.0, 0.3333, 0.4935], ["Si", 0.1667, 0.6667, 0.4506], ["Si", 0.3333, 0.0, 0.4506], ["Si", 0.1667, 0.1667, 0.4506], ["Si", 0.3333, 0.5, 0.4506], ["Si", 0.5, 0.8333, 0.4506], ["Si", 0.5, 0.3333, 0.4506], ["Si", 0.6667, 0.6667, 0.4506], ["Si", 0.8333, 0.0, 0.4506], ["Si", 0.6667, 0.1667, 0.4506], ["Si", 0.8333, 0.5, 0.4506], ["Si", 0.0, 0.8333, 0.4506], ["Si", 0.0, 0.3333, 0.4506], ["C", 1.0, 0.5, 0.4365], ["C", 0.1667, 0.8333, 0.4365], ["C", 0.0, 0.0, 0.4365], ["C", 0.1667, 0.3333, 0.4365], ["C", 0.3333, 0.6667, 0.4365], ["C", 0.3333, 0.1667, 0.4365], ["C", 0.5, 0.5, 0.4365], ["C", 0.6667, 0.8333, 0.4365], ["C", 0.5, 1.0, 0.4365], ["C", 0.6667, 0.3333, 0.4365], ["C", 0.8333, 0.6667, 0.4365], ["C", 0.8333, 0.1667, 0.4365], ["Si", 1.0, 0.5, 0.3935], ["Si", 0.1667, 0.8333, 0.3935], ["Si", 0.0, 0.0, 0.3935], ["Si", 0.1667, 0.3333, 0.3935], ["Si", 0.3333, 0.6667, 0.3935], ["Si", 0.3333, 0.1667, 0.3935], ["Si", 0.5, 0.5, 0.3935], ["Si", 0.6667, 0.8333, 0.3935], ["Si", 0.5, 1.0, 0.3935], ["Si", 0.6667, 0.3333, 0.3935], ["Si", 0.8333, 0.6667, 0.3935], ["Si", 0.8333, 0.1667, 0.3935], ["C", 0.1667, 0.6667, 0.3792], ["C", 0.3333, 0.0, 0.3792], ["C", 0.1667, 0.1667, 0.3792], ["C", 0.3333, 0.5, 0.3792], ["C", 0.5, 0.8333, 0.3792], ["C", 0.5, 0.3333, 0.3792], ["C", 0.6667, 0.6667, 0.3792], ["C", 0.8333, 0.0, 0.3792], ["C", 0.6667, 0.1667, 0.3792], ["C", 0.8333, 0.5, 0.3792], ["C", 0.0, 0.8333, 0.3792], ["C", 0.0, 0.3333, 0.3792], ["H", 0.1667, 0.6667, 0.3549], ["H", 0.3333, 0.0, 0.3549], ["H", 0.1667, 0.1667, 0.3549], ["H", 0.3333, 0.5, 0.3549], ["H", 0.5, 0.8333, 0.3549], ["H", 0.5, 0.3333, 0.3549], ["H", 0.6667, 0.6667, 0.3549], ["H", 0.8333, 0.0, 0.3549], ["H", 0.6667, 0.1667, 0.3549], ["H", 0.8333, 0.5, 0.3549], ["H", 0.0, 0.8333, 0.3549], ["H", 0.0, 0.3333, 0.3549], ["Si", 0.0015, 0.5038, 0.9978], ["Si", 0.1683, 0.8338, 0.0013], ["Si", 0.0037, 0.0036, 0.0008], ["Si", 0.1666, 0.331, 0.0001], ["Si", 0.3294, 0.6659, 0.0012], ["Si", 0.3329, 0.1677, 0.0002], ["Si", 0.5001, 0.502, 0.0008], ["Si", 0.6588, 0.835, 0.0012], ["Si", 0.4991, 0.0036, 0.0013], ["Si", 0.6659, 0.3362, 0.9973], ["Si", 0.8371, 0.6722, 0.001], ["Si", 0.8339, 0.1704, 0.9972], ["C", 0.1642, 0.6659, 0.015], ["C", 0.3334, 0.0029, 0.0147], ["C", 0.1682, 0.1678, 0.0149], ["C", 0.3317, 0.4991, 0.0148], ["C", 0.4955, 0.8353, 0.0155], ["C", 0.5003, 0.3339, 0.0137], ["C", 0.6676, 0.6707, 0.0141], ["C", 0.8327, 0.0021, 0.0127], ["C", 0.6685, 0.1706, 0.0129], ["C", 0.8326, 0.5013, 0.0132], ["C", 0.002, 0.8368, 0.0149], ["C", 0.0001, 0.3346, 0.0125], ["Si", 0.1657, 0.6659, 0.0573], ["Si", 0.3334, 0.0006, 0.0575], ["Si", 0.1673, 0.1671, 0.0576], ["Si", 0.3326, 0.4994, 0.0573], ["Si", 0.499, 0.8337, 0.0578], ["Si", 0.5004, 0.3332, 0.0569], ["Si", 0.6669, 0.6674, 0.0572], ["Si", 0.8332, 0.0009, 0.0567], ["Si", 0.6676, 0.1681, 0.0565], ["Si", 0.8331, 0.4997, 0.0565], ["Si", 0.0002, 0.8338, 0.0575], ["Si", 0.9998, 0.3337, 0.0563], ["C", 0.1667, 0.5, 0.0713], ["C", 0.3333, 0.8333, 0.0713], ["C", 0.1667, 1.0, 0.0713], ["C", 0.3333, 0.3333, 0.0713], ["C", 0.5, 0.6667, 0.0713], ["C", 0.5, 0.1667, 0.0713], ["C", 0.6667, 0.5, 0.0713], ["C", 0.8333, 0.8333, 0.0713], ["C", 0.6667, 1.0, 0.0713], ["C", 0.8333, 0.3333, 0.0713], ["C", 0.0, 0.6667, 0.0713], ["C", 0.0, 0.1667, 0.0713], ["Si", 0.1667, 0.5, 0.1143], ["Si", 0.3333, 0.8333, 0.1143], ["Si", 0.1667, 1.0, 0.1143], ["Si", 0.3333, 0.3333, 0.1143], ["Si", 0.5, 0.6667, 0.1143], ["Si", 0.5, 0.1667, 0.1143], ["Si", 0.6667, 0.5, 0.1143], ["Si", 0.8333, 0.8333, 0.1143], ["Si", 0.6667, 1.0, 0.1143], ["Si", 0.8333, 0.3333, 0.1143], ["Si", 0.0, 0.6667, 0.1143], ["Si", 0.0, 0.1667, 0.1143], ["C", 0.1667, 0.6667, 0.1286], ["C", 0.3333, 0.0, 0.1286], ["C", 0.1667, 0.1667, 0.1286], ["C", 0.3333, 0.5, 0.1286], ["C", 0.5, 0.8333, 0.1286], ["C", 0.5, 0.3333, 0.1286], ["C", 0.6667, 0.6667, 0.1286], ["C", 0.8333, 0.0, 0.1286], ["C", 0.6667, 0.1667, 0.1286], ["C", 0.8333, 0.5, 0.1286], ["C", 0.0, 0.8333, 0.1286], ["C", 0.0, 0.3333, 0.1286], ["Si", 0.1667, 0.6667, 0.1715], ["Si", 0.3333, 0.0, 0.1715], ["Si", 0.1667, 0.1667, 0.1715], ["Si", 0.3333, 0.5, 0.1715], ["Si", 0.5, 0.8333, 0.1715], ["Si", 0.5, 0.3333, 0.1715], ["Si", 0.6667, 0.6667, 0.1715], ["Si", 0.8333, 0.0, 0.1715], ["Si", 0.6667, 0.1667, 0.1715], ["Si", 0.8333, 0.5, 0.1715], ["Si", 0.0, 0.8333, 0.1715], ["Si", 0.0, 0.3333, 0.1715], ["C", 1.0, 0.5, 0.1857], ["C", 0.1667, 0.8333, 0.1857], ["C", 0.0, 0.0, 0.1857], ["C", 0.1667, 0.3333, 0.1857], ["C", 0.3333, 0.6667, 0.1857], ["C", 0.3333, 0.1667, 0.1857], ["C", 0.5, 0.5, 0.1857], ["C", 0.6667, 0.8333, 0.1857], ["C", 0.5, 1.0, 0.1857], ["C", 0.6667, 0.3333, 0.1857], ["C", 0.8333, 0.6667, 0.1857], ["C", 0.8333, 0.1667, 0.1857], ["Si", 1.0, 0.5, 0.2286], ["Si", 0.1667, 0.8333, 0.2286], ["Si", 0.0, 0.0, 0.2286], ["Si", 0.1667, 0.3333, 0.2286], ["Si", 0.3333, 0.6667, 0.2286], ["Si", 0.3333, 0.1667, 0.2286], ["Si", 0.5, 0.5, 0.2286], ["Si", 0.6667, 0.8333, 0.2286], ["Si", 0.5, 1.0, 0.2286], ["Si", 0.6667, 0.3333, 0.2286], ["Si", 0.8333, 0.6667, 0.2286], ["Si", 0.8333, 0.1667, 0.2286], ["C", 0.1667, 0.6667, 0.243], ["C", 0.3333, 0.0, 0.243], ["C", 0.1667, 0.1667, 0.243], ["C", 0.3333, 0.5, 0.243], ["C", 0.5, 0.8333, 0.243], ["C", 0.5, 0.3333, 0.243], ["C", 0.6667, 0.6667, 0.243], ["C", 0.8333, 0.0, 0.243], ["C", 0.6667, 0.1667, 0.243], ["C", 0.8333, 0.5, 0.243], ["C", 0.0, 0.8333, 0.243], ["C", 0.0, 0.3333, 0.243], ["H", 0.1667, 0.6667, 0.2673], ["H", 0.3333, 0.0, 0.2673], ["H", 0.1667, 0.1667, 0.2673], ["H", 0.3333, 0.5, 0.2673], ["H", 0.5, 0.8333, 0.2673], ["H", 0.5, 0.3333, 0.2673], ["H", 0.6667, 0.6667, 0.2673], ["H", 0.8333, 0.0, 0.2673], ["H", 0.6667, 0.1667, 0.2673], ["H", 0.8333, 0.5, 0.2673], ["H", 0.0, 0.8333, 0.2673], ["H", 0.0, 0.3333, 0.2673], ["O", 0.3294, 0.1606, 0.9618], ["O", 0.9074, 0.014, 0.8334], ["O", 0.2185, 0.5988, 0.8362], ["Hf", 0.8838, 0.2478, 0.7543], ["Hf", 0.9966, 0.6893, 0.7503], ["Hf", 0.9816, 0.8224, 0.6845], ["O", 0.4029, 0.1713, 0.7199], ["N", 0.7542, 0.1562, 0.8443], ["Hf", 0.194, 0.5538, 0.88], ["Hf", 0.6933, 0.3, 0.8179], ["Hf", 0.481, 0.3285, 0.6848], ["O", 0.0746, 0.3592, 0.7855], ["N", 0.3293, 0.6625, 0.9627], ["O", 0.6463, 0.4147, 0.7235], ["N", 0.1065, 0.7334, 0.793], ["O", 0.7308, 0.7362, 0.9151], ["O", 0.0006, 0.3732, 0.8917], ["O", 0.0134, 0.5044, 0.6592], ["N", 0.5551, 0.4808, 0.8949], ["Hf", 0.2193, 0.0882, 0.7464], ["Hf", 0.7417, 0.5094, 0.8684], ["N", 0.1619, 0.276, 0.8462], ["N", 0.5024, 0.8301, 0.7157], ["Hf", 0.7335, 0.998, 0.8084], ["Hf", 0.966, 0.1909, 0.866], ["Hf", 0.6641, 0.0253, 0.6904], ["O", 0.5132, 0.0033, 0.6604], ["N", 0.5038, 0.5052, 0.9623], ["O", 0.0363, 0.3463, 0.721], ["O", 0.834, 0.1743, 0.9592], ["N", 0.3927, 0.6502, 0.9033], ["N", 0.8676, 0.4833, 0.8321], ["Hf", 0.1007, 0.1846, 0.803], ["Hf", 0.0232, 0.6939, 0.9343], ["Hf", 0.4673, 0.8271, 0.9358], ["O", 0.1629, 0.3313, 0.6587], ["O", 0.7633, 0.6944, 0.8542], ["N", 0.7105, 0.1886, 0.7232], ["Hf", 0.0183, 0.1849, 0.6864], ["Hf", 0.4872, 0.1545, 0.9319], ["O", 0.4922, 0.0061, 0.9633], ["O", 0.6366, 0.8447, 0.9642], ["O", 0.1669, 0.8279, 0.9647], ["N", 0.1535, 0.8423, 0.6628], ["N", 0.2755, 0.2766, 0.7736], ["Y", 0.1907, 0.684, 0.6849], ["O", 0.4206, 0.8553, 0.8004], ["O", 0.0843, 0.9115, 0.9149], ["O", 0.9213, 0.4627, 0.7648], ["Hf", 0.5835, 0.0249, 0.8717], ["N", 0.9939, 0.5098, 0.9588], ["N", 0.6417, 0.7938, 0.7863], ["O", 0.1363, 0.0104, 0.794], ["O", 0.6909, 0.1593, 0.7843], ["Y", 0.9221, 0.8024, 0.8178], ["O", 0.2036, 0.7307, 0.734], ["Hf", 0.2382, 0.3999, 0.7461], ["N", 0.0284, 0.8984, 0.7324], ["O", 0.2522, 0.3464, 0.9053], ["N", 0.8994, 0.0763, 0.7753], ["Y", 0.8253, 0.947, 0.9345], ["Hf", 0.6725, 0.5379, 0.9349], ["Y", 0.8292, 0.3954, 0.691], ["O", 0.6574, 0.1939, 0.904], ["Hf", 0.8476, 0.3497, 0.9306], ["O", 0.6623, 0.841, 0.6613], ["O", 0.3309, 0.1825, 0.6587], ["O", 0.958, 0.6313, 0.706], ["Hf", 0.2327, 0.9317, 0.884], ["Hf", 0.6274, 0.546, 0.7532], ["O", 0.9871, 0.103, 0.9036], ["O", 0.1758, 0.3174, 0.9623], ["O", 0.1217, 0.8819, 0.8457], ["O", 0.1769, 0.2135, 0.7179], ["Hf", 0.3767, 0.3385, 0.8691], ["N", 0.8208, 0.6884, 0.7709], ["N", 0.3343, 0.1536, 0.8984], ["O", 0.4311, 0.4981, 0.7226], ["O", 0.4522, 0.5482, 0.8455], ["O", 0.6433, 0.9168, 0.9026], ["O", 0.4022, 0.9952, 0.8492], ["O", 0.5805, 0.8451, 0.8462], ["O", 0.3338, 0.6053, 0.7712], ["Hf", 0.171, 0.1409, 0.9283], ["O", 0.4989, 0.5068, 0.6605], ["O", 0.0005, 0.0074, 0.6608], ["N", 0.6591, 0.334, 0.9571], ["O", 0.8428, 0.0197, 0.713], ["Hf", 0.5656, 0.2123, 0.7487], ["O", 0.4103, 0.9494, 0.9088], ["Hf", 0.591, 0.7005, 0.88], ["Hf", 0.3889, 0.808, 0.7536], ["Hf", 0.0459, 0.5293, 0.8055], ["O", 0.1522, 0.7047, 0.8966], ["O", 0.8236, 0.6789, 0.6588], ["Hf", 0.3375, 0.4971, 0.9402], ["O", 0.5656, 0.3254, 0.8478], ["O", 0.3576, 0.6629, 0.6601], ["O", 0.0177, 0.0184, 0.9636], ["O", 0.85, 0.6842, 0.9632], ["O", 0.6961, 0.7106, 0.7196], ["O", 0.6058, 0.3638, 0.7817], ["N", 0.841, 0.5263, 0.9091], ["Hf", 0.2697, 0.9237, 0.8096], ["Hf", 0.527, 0.6799, 0.691], ["N", 0.6444, 0.3359, 0.6619], ["Hf", 0.8275, 0.8836, 0.748], ["Hf", 0.4539, 0.6862, 0.8121], ["N", 0.8398, 0.1808, 0.6638], ["O", 0.3734, 0.0205, 0.7665]]}, "structure_after_r2scan": {"lattice_angstrom": [[9.228, 5.328, 0.0], [-9.228, 5.328, 0.0], [0.0, 0.0, 44.049]], "sites_fractional": [["Si", 0.0013, 0.4992, 0.6216], ["Si", 0.1662, 0.8358, 0.6236], ["Si", 0.0, 0.0005, 0.6216], ["Si", 0.1655, 0.3329, 0.6213], ["Si", 0.3392, 0.6654, 0.6219], ["Si", 0.3316, 0.1675, 0.6216], ["Si", 0.4991, 0.4991, 0.6214], ["Si", 0.6669, 0.8348, 0.6225], ["Si", 0.5016, 0.0015, 0.6232], ["Si", 0.6612, 0.332, 0.6232], ["Si", 0.8305, 0.6661, 0.6216], ["Si", 0.8336, 0.1702, 0.6239], ["C", 0.1704, 0.6686, 0.6092], ["C", 0.3339, 0.0006, 0.6089], ["C", 0.165, 0.1659, 0.6074], ["C", 0.3332, 0.4985, 0.6076], ["C", 0.5013, 0.8344, 0.6081], ["C", 0.4982, 0.3339, 0.6072], ["C", 0.6647, 0.6673, 0.608], ["C", 0.8331, 0.0014, 0.6089], ["C", 0.6667, 0.1679, 0.6085], ["C", 0.8326, 0.4996, 0.6086], ["C", 0.9992, 0.8336, 0.6079], ["C", 0.9995, 0.3333, 0.6075], ["Si", 0.1677, 0.6673, 0.5656], ["Si", 0.3335, 0.9999, 0.5656], ["Si", 0.1661, 0.1663, 0.5648], ["Si", 0.3331, 0.4995, 0.5648], ["Si", 0.5003, 0.8336, 0.5652], ["Si", 0.4998, 0.3334, 0.5648], ["Si", 0.6661, 0.6668, 0.565], ["Si", 0.833, 0.0003, 0.5655], ["Si", 0.6669, 0.1671, 0.5656], ["Si", 0.8329, 0.4994, 0.5654], ["Si", 0.0001, 0.8335, 0.5651], ["Si", 0.9993, 0.3328, 0.565], ["C", 0.1667, 0.5, 0.5508], ["C", 0.3333, 0.8333, 0.5508], ["C", 0.1667, 1.0, 0.5508], ["C", 0.3333, 0.3333, 0.5508], ["C", 0.5, 0.6667, 0.5508], ["C", 0.5, 0.1667, 0.5508], ["C", 0.6667, 0.5, 0.5508], ["C", 0.8333, 0.8333, 0.5508], ["C", 0.6667, 1.0, 0.5508], ["C", 0.8333, 0.3333, 0.5508], ["C", 0.0, 0.6667, 0.5508], ["C", 0.0, 0.1667, 0.5508], ["Si", 0.1667, 0.5, 0.5078], ["Si", 0.3333, 0.8333, 0.5078], ["Si", 0.1667, 1.0, 0.5078], ["Si", 0.3333, 0.3333, 0.5078], ["Si", 0.5, 0.6667, 0.5078], ["Si", 0.5, 0.1667, 0.5078], ["Si", 0.6667, 0.5, 0.5078], ["Si", 0.8333, 0.8333, 0.5078], ["Si", 0.6667, 1.0, 0.5078], ["Si", 0.8333, 0.3333, 0.5078], ["Si", 0.0, 0.6667, 0.5078], ["Si", 0.0, 0.1667, 0.5078], ["C", 0.1667, 0.6667, 0.4935], ["C", 0.3333, 0.0, 0.4935], ["C", 0.1667, 0.1667, 0.4935], ["C", 0.3333, 0.5, 0.4935], ["C", 0.5, 0.8333, 0.4935], ["C", 0.5, 0.3333, 0.4935], ["C", 0.6667, 0.6667, 0.4935], ["C", 0.8333, 0.0, 0.4935], ["C", 0.6667, 0.1667, 0.4935], ["C", 0.8333, 0.5, 0.4935], ["C", 0.0, 0.8333, 0.4935], ["C", 0.0, 0.3333, 0.4935], ["Si", 0.1667, 0.6667, 0.4506], ["Si", 0.3333, 0.0, 0.4506], ["Si", 0.1667, 0.1667, 0.4506], ["Si", 0.3333, 0.5, 0.4506], ["Si", 0.5, 0.8333, 0.4506], ["Si", 0.5, 0.3333, 0.4506], ["Si", 0.6667, 0.6667, 0.4506], ["Si", 0.8333, 0.0, 0.4506], ["Si", 0.6667, 0.1667, 0.4506], ["Si", 0.8333, 0.5, 0.4506], ["Si", 0.0, 0.8333, 0.4506], ["Si", 0.0, 0.3333, 0.4506], ["C", 1.0, 0.5, 0.4365], ["C", 0.1667, 0.8333, 0.4365], ["C", 0.0, 0.0, 0.4365], ["C", 0.1667, 0.3333, 0.4365], ["C", 0.3333, 0.6667, 0.4365], ["C", 0.3333, 0.1667, 0.4365], ["C", 0.5, 0.5, 0.4365], ["C", 0.6667, 0.8333, 0.4365], ["C", 0.5, 1.0, 0.4365], ["C", 0.6667, 0.3333, 0.4365], ["C", 0.8333, 0.6667, 0.4365], ["C", 0.8333, 0.1667, 0.4365], ["Si", 1.0, 0.5, 0.3935], ["Si", 0.1667, 0.8333, 0.3935], ["Si", 0.0, 0.0, 0.3935], ["Si", 0.1667, 0.3333, 0.3935], ["Si", 0.3333, 0.6667, 0.3935], ["Si", 0.3333, 0.1667, 0.3935], ["Si", 0.5, 0.5, 0.3935], ["Si", 0.6667, 0.8333, 0.3935], ["Si", 0.5, 1.0, 0.3935], ["Si", 0.6667, 0.3333, 0.3935], ["Si", 0.8333, 0.6667, 0.3935], ["Si", 0.8333, 0.1667, 0.3935], ["C", 0.1667, 0.6667, 0.3792], ["C", 0.3333, 0.0, 0.3792], ["C", 0.1667, 0.1667, 0.3792], ["C", 0.3333, 0.5, 0.3792], ["C", 0.5, 0.8333, 0.3792], ["C", 0.5, 0.3333, 0.3792], ["C", 0.6667, 0.6667, 0.3792], ["C", 0.8333, 0.0, 0.3792], ["C", 0.6667, 0.1667, 0.3792], ["C", 0.8333, 0.5, 0.3792], ["C", 0.0, 0.8333, 0.3792], ["C", 0.0, 0.3333, 0.3792], ["H", 0.1667, 0.6667, 0.3549], ["H", 0.3333, 0.0, 0.3549], ["H", 0.1667, 0.1667, 0.3549], ["H", 0.3333, 0.5, 0.3549], ["H", 0.5, 0.8333, 0.3549], ["H", 0.5, 0.3333, 0.3549], ["H", 0.6667, 0.6667, 0.3549], ["H", 0.8333, 0.0, 0.3549], ["H", 0.6667, 0.1667, 0.3549], ["H", 0.8333, 0.5, 0.3549], ["H", 0.0, 0.8333, 0.3549], ["H", 0.0, 0.3333, 0.3549], ["Si", 0.0013, 0.5008, 0.9977], ["Si", 0.1683, 0.8312, 0.001], ["Si", 0.0043, 0.0011, 0.0007], ["Si", 0.1658, 0.3279, 0.0002], ["Si", 0.3295, 0.6635, 0.0006], ["Si", 0.3332, 0.1649, 0.0001], ["Si", 0.5004, 0.4991, 0.0004], ["Si", 0.6601, 0.8327, 0.0011], ["Si", 0.4994, 0.0002, 0.0012], ["Si", 0.6657, 0.3326, 0.9972], ["Si", 0.8373, 0.6697, 0.0007], ["Si", 0.8341, 0.1673, 0.9974], ["C", 0.1648, 0.664, 0.0148], ["C", 0.3337, 0.0002, 0.0146], ["C", 0.1685, 0.1655, 0.0149], ["C", 0.332, 0.497, 0.0145], ["C", 0.4964, 0.8328, 0.0152], ["C", 0.5004, 0.3314, 0.0136], ["C", 0.6679, 0.6684, 0.0139], ["C", 0.8333, 0.9998, 0.0128], ["C", 0.6684, 0.1675, 0.0129], ["C", 0.8325, 0.499, 0.013], ["C", 0.0021, 0.8345, 0.0147], ["C", 0.0001, 0.3324, 0.0127], ["Si", 0.1658, 0.6655, 0.0572], ["Si", 0.3334, 0.0001, 0.0574], ["Si", 0.1673, 0.1666, 0.0575], ["Si", 0.3326, 0.4991, 0.0572], ["Si", 0.4989, 0.8332, 0.0576], ["Si", 0.5003, 0.3327, 0.0568], ["Si", 0.667, 0.6669, 0.0571], ["Si", 0.8333, 0.0003, 0.0566], ["Si", 0.6675, 0.1674, 0.0565], ["Si", 0.8329, 0.4993, 0.0564], ["Si", 0.0002, 0.8333, 0.0574], ["Si", 0.9998, 0.3334, 0.0563], ["C", 0.1667, 0.5, 0.0713], ["C", 0.3333, 0.8333, 0.0713], ["C", 0.1667, 1.0, 0.0713], ["C", 0.3333, 0.3333, 0.0713], ["C", 0.5, 0.6667, 0.0713], ["C", 0.5, 0.1667, 0.0713], ["C", 0.6667, 0.5, 0.0713], ["C", 0.8333, 0.8333, 0.0713], ["C", 0.6667, 1.0, 0.0713], ["C", 0.8333, 0.3333, 0.0713], ["C", 0.0, 0.6667, 0.0713], ["C", 0.0, 0.1667, 0.0713], ["Si", 0.1667, 0.5, 0.1143], ["Si", 0.3333, 0.8333, 0.1143], ["Si", 0.1667, 1.0, 0.1143], ["Si", 0.3333, 0.3333, 0.1143], ["Si", 0.5, 0.6667, 0.1143], ["Si", 0.5, 0.1667, 0.1143], ["Si", 0.6667, 0.5, 0.1143], ["Si", 0.8333, 0.8333, 0.1143], ["Si", 0.6667, 1.0, 0.1143], ["Si", 0.8333, 0.3333, 0.1143], ["Si", 0.0, 0.6667, 0.1143], ["Si", 0.0, 0.1667, 0.1143], ["C", 0.1667, 0.6667, 0.1286], ["C", 0.3333, 0.0, 0.1286], ["C", 0.1667, 0.1667, 0.1286], ["C", 0.3333, 0.5, 0.1286], ["C", 0.5, 0.8333, 0.1286], ["C", 0.5, 0.3333, 0.1286], ["C", 0.6667, 0.6667, 0.1286], ["C", 0.8333, 0.0, 0.1286], ["C", 0.6667, 0.1667, 0.1286], ["C", 0.8333, 0.5, 0.1286], ["C", 0.0, 0.8333, 0.1286], ["C", 0.0, 0.3333, 0.1286], ["Si", 0.1667, 0.6667, 0.1715], ["Si", 0.3333, 0.0, 0.1715], ["Si", 0.1667, 0.1667, 0.1715], ["Si", 0.3333, 0.5, 0.1715], ["Si", 0.5, 0.8333, 0.1715], ["Si", 0.5, 0.3333, 0.1715], ["Si", 0.6667, 0.6667, 0.1715], ["Si", 0.8333, 0.0, 0.1715], ["Si", 0.6667, 0.1667, 0.1715], ["Si", 0.8333, 0.5, 0.1715], ["Si", 0.0, 0.8333, 0.1715], ["Si", 0.0, 0.3333, 0.1715], ["C", 1.0, 0.5, 0.1857], ["C", 0.1667, 0.8333, 0.1857], ["C", 0.0, 0.0, 0.1857], ["C", 0.1667, 0.3333, 0.1857], ["C", 0.3333, 0.6667, 0.1857], ["C", 0.3333, 0.1667, 0.1857], ["C", 0.5, 0.5, 0.1857], ["C", 0.6667, 0.8333, 0.1857], ["C", 0.5, 1.0, 0.1857], ["C", 0.6667, 0.3333, 0.1857], ["C", 0.8333, 0.6667, 0.1857], ["C", 0.8333, 0.1667, 0.1857], ["Si", 1.0, 0.5, 0.2286], ["Si", 0.1667, 0.8333, 0.2286], ["Si", 0.0, 0.0, 0.2286], ["Si", 0.1667, 0.3333, 0.2286], ["Si", 0.3333, 0.6667, 0.2286], ["Si", 0.3333, 0.1667, 0.2286], ["Si", 0.5, 0.5, 0.2286], ["Si", 0.6667, 0.8333, 0.2286], ["Si", 0.5, 1.0, 0.2286], ["Si", 0.6667, 0.3333, 0.2286], ["Si", 0.8333, 0.6667, 0.2286], ["Si", 0.8333, 0.1667, 0.2286], ["C", 0.1667, 0.6667, 0.243], ["C", 0.3333, 0.0, 0.243], ["C", 0.1667, 0.1667, 0.243], ["C", 0.3333, 0.5, 0.243], ["C", 0.5, 0.8333, 0.243], ["C", 0.5, 0.3333, 0.243], ["C", 0.6667, 0.6667, 0.243], ["C", 0.8333, 0.0, 0.243], ["C", 0.6667, 0.1667, 0.243], ["C", 0.8333, 0.5, 0.243], ["C", 0.0, 0.8333, 0.243], ["C", 0.0, 0.3333, 0.243], ["H", 0.1667, 0.6667, 0.2673], ["H", 0.3333, 0.0, 0.2673], ["H", 0.1667, 0.1667, 0.2673], ["H", 0.3333, 0.5, 0.2673], ["H", 0.5, 0.8333, 0.2673], ["H", 0.5, 0.3333, 0.2673], ["H", 0.6667, 0.6667, 0.2673], ["H", 0.8333, 0.0, 0.2673], ["H", 0.6667, 0.1667, 0.2673], ["H", 0.8333, 0.5, 0.2673], ["H", 0.0, 0.8333, 0.2673], ["H", 0.0, 0.3333, 0.2673], ["O", 0.331, 0.1563, 0.9617], ["O", 0.9095, 0.0048, 0.8331], ["O", 0.2151, 0.5861, 0.8363], ["Hf", 0.8841, 0.2372, 0.754], ["Hf", 0.9961, 0.6774, 0.7504], ["Hf", 0.9821, 0.8156, 0.6842], ["O", 0.4036, 0.1595, 0.7192], ["N", 0.7548, 0.1454, 0.8439], ["Hf", 0.1941, 0.5458, 0.8802], ["Hf", 0.6893, 0.2865, 0.8179], ["Hf", 0.4773, 0.3224, 0.6851], ["O", 0.0742, 0.3474, 0.7855], ["N", 0.3289, 0.6578, 0.962], ["O", 0.6454, 0.4036, 0.7232], ["N", 0.1026, 0.7202, 0.7933], ["O", 0.7312, 0.7251, 0.914], ["O", 0.0026, 0.3642, 0.8915], ["O", 0.0088, 0.497, 0.6587], ["N", 0.5582, 0.4713, 0.8943], ["Hf", 0.2209, 0.0772, 0.7457], ["Hf", 0.7425, 0.4975, 0.8685], ["N", 0.1642, 0.2636, 0.8459], ["N", 0.5033, 0.8221, 0.7153], ["Hf", 0.7357, 0.988, 0.8081], ["Hf", 0.9685, 0.1798, 0.8659], ["Hf", 0.6627, 0.0173, 0.69], ["O", 0.5137, 0.9986, 0.6601], ["N", 0.504, 0.5003, 0.9618], ["O", 0.0369, 0.3358, 0.7207], ["O", 0.8353, 0.1715, 0.9595], ["N", 0.3937, 0.6412, 0.903], ["N", 0.8641, 0.4694, 0.8317], ["Hf", 0.1025, 0.174, 0.8026], ["Hf", 0.0243, 0.6883, 0.9342], ["Hf", 0.4705, 0.8215, 0.9358], ["O", 0.1594, 0.3249, 0.6584], ["O", 0.7628, 0.6809, 0.8536], ["N", 0.7115, 0.1809, 0.7228], ["Hf", 0.018, 0.1768, 0.686], ["Hf", 0.4887, 0.1464, 0.9321], ["O", 0.4928, 0.9992, 0.9631], ["O", 0.64, 0.8403, 0.9638], ["O", 0.1667, 0.8245, 0.9644], ["N", 0.1524, 0.8331, 0.6626], ["N", 0.2753, 0.265, 0.7725], ["Y", 0.1868, 0.6716, 0.6849], ["O", 0.4139, 0.8378, 0.8], ["O", 0.0832, 0.9041, 0.9142], ["O", 0.9216, 0.4518, 0.7644], ["Hf", 0.5848, 0.0153, 0.8716], ["N", 0.9945, 0.5046, 0.9586], ["N", 0.6448, 0.7849, 0.7862], ["O", 0.1396, 0.0008, 0.7935], ["O", 0.6907, 0.1476, 0.7838], ["Y", 0.9231, 0.7892, 0.8178], ["O", 0.2018, 0.7101, 0.7339], ["Hf", 0.2386, 0.389, 0.745], ["N", 0.0282, 0.8878, 0.7321], ["O", 0.2553, 0.3378, 0.9055], ["N", 0.9004, 0.0658, 0.7748], ["Y", 0.828, 0.9326, 0.9339], ["Hf", 0.6728, 0.5289, 0.9349], ["Y", 0.8254, 0.388, 0.6908], ["O", 0.6593, 0.1878, 0.9039], ["Hf", 0.8493, 0.3412, 0.9308], ["O", 0.6607, 0.8338, 0.6609], ["O", 0.3301, 0.1795, 0.6584], ["O", 0.958, 0.6242, 0.7058], ["Hf", 0.234, 0.9234, 0.8839], ["Hf", 0.6269, 0.5343, 0.7531], ["O", 0.988, 0.0941, 0.9036], ["O", 0.1741, 0.3135, 0.9625], ["O", 0.1237, 0.8736, 0.8454], ["O", 0.1784, 0.2019, 0.7168], ["Hf", 0.3794, 0.3276, 0.8693], ["N", 0.8194, 0.6769, 0.7701], ["N", 0.336, 0.1436, 0.8986], ["O", 0.4295, 0.4823, 0.7204], ["O", 0.4526, 0.5374, 0.8449], ["O", 0.646, 0.9077, 0.9022], ["O", 0.4035, 0.9846, 0.8487], ["O", 0.5789, 0.8344, 0.8458], ["O", 0.3432, 0.593, 0.77], ["Hf", 0.1728, 0.1341, 0.9284], ["O", 0.4976, 0.5008, 0.6597], ["O", 0.0007, 0.0009, 0.6603], ["N", 0.66, 0.3277, 0.9568], ["O", 0.8426, 0.0105, 0.7126], ["Hf", 0.5651, 0.2008, 0.7485], ["O", 0.4127, 0.9417, 0.9084], ["Hf", 0.5906, 0.6898, 0.8795], ["Hf", 0.3886, 0.7962, 0.7531], ["Hf", 0.0428, 0.5154, 0.8057], ["O", 0.1536, 0.6975, 0.8965], ["O", 0.823, 0.6755, 0.6585], ["Hf", 0.3356, 0.4896, 0.9406], ["O", 0.5616, 0.312, 0.8474], ["O", 0.356, 0.6581, 0.6597], ["O", 0.0187, 0.0138, 0.9635], ["O", 0.8493, 0.6811, 0.9626], ["O", 0.6932, 0.6992, 0.7193], ["O", 0.605, 0.3529, 0.7814], ["N", 0.8432, 0.5191, 0.909], ["Hf", 0.2686, 0.9112, 0.8094], ["Hf", 0.5267, 0.6717, 0.6901], ["N", 0.6422, 0.3327, 0.6617], ["Hf", 0.8274, 0.8728, 0.7474], ["Hf", 0.4552, 0.6755, 0.8119], ["N", 0.8384, 0.1725, 0.6634], ["O", 0.3728, 0.0055, 0.7654]]}, "definitions": "The barrier for holes is the channel's valence edge less the insulator's, and that for electrons is the insulator's conduction edge less the channel's. By our own rule, the glass's valence edge passes over one filled level for every 20 anions, which in oxides usually puts it 0.2 to 0.7 eV under the highest, and with nitrogen can put it further. Its conduction edge passes over up to as many empty levels that are spread over fewer than ten atoms.", "run_times": ["r²SCAN and HSE06 on the channel's crystal (8 atoms): 8 s on 16 vCPUs (Intel Xeon).", "melt, quench and vibrations of the glass with PET-MAD, 6 runs (105 atoms): 1,625 to 1,738 s each on 4 vCPUs (AMD EPYC).", "r²SCAN relaxation of the glass in the DFT code, 6 runs (105 atoms): 248 to 1,075 s each on 16 vCPUs (AMD EPYC, Intel Xeon).", "levels of the glass in the DFT code, once with HSE06 and twice with dielectric-dependent PBE0, 6 runs (105 atoms): 567 to 941 s each on 16 vCPUs (AMD EPYC).", "melt and quench of the insulator on the channel with PET-MAD, 10 runs (278 atoms): 1,010 to 2,193 s each on 16 vCPUs (AMD EPYC, Intel Xeon).", "r²SCAN relaxation of the stack in the DFT code, 10 runs (374 atoms): 303 to 658 s each on 16 vCPUs (AMD EPYC, Intel Xeon)."]}